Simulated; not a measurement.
{"material": "amorphous Hf₆₇Y₁₉Zr₁₄ oxynitride with 47% N", "nominal_atomic_percent": {"Hf": 26.35, "N": 28.51, "O": 32.15, "Y": 7.47, "Zr": 5.51}, "how_its_cells_were_made": "The learned potential PET-MAD-S 1.6 cooled 6 melts of about 101 atoms (starting temperature 4400 to 4500 K) at 97 to 300 K/ps, with its pressure corrected to DFT's, to 45% of their starting temperature, and then to 300 K in a few ps. VASP, in r²SCAN+rVV10 without spin, then relaxed each glass's atoms and volume at 0 K. Springs kept the hot anions from pairing. So fast a quench leaves more disorder than a real glass has, and the composition may really crystallise or unmix.", "cell": "Number 3 of 6. One cell's values scatter about the glass's.", "atoms_in_the_cell": {"Hf": 27, "N": 30, "O": 33, "Y": 8, "Zr": 6}, "structure": {"method": "A learned potential's quench, last relaxed in r²SCAN+rVV10 by our DFT code.", "cubic_cell_side_angstrom": 11.108, "positions_angstrom": {"Hf": [[9.71, 6.59, 10.84], [4.85, 10.88, 1.64], [6.23, 6.1, 3.3], [8.27, 0.28, 1.65], [0.76, 1.97, 8.1], [10.3, 10.04, 9.23], [6.63, 9.29, 7.33], [1.45, 7.71, 9.62], [0.48, 3.32, 5.14], [7.06, 0.62, 4.9], [3.01, 6.84, 6.3], [9.63, 8.0, 7.03], [6.18, 3.12, 2.17], [5.86, 3.71, 5.44], [8.46, 2.6, 7.04], [3.32, 3.83, 7.71], [1.58, 4.17, 0.09], [5.95, 6.22, 7.31], [4.0, 2.23, 10.71], [7.48, 0.49, 9.56], [10.47, 0.26, 5.23], [1.65, 9.9, 3.76], [4.98, 1.12, 7.68], [4.25, 9.43, 9.98], [0.98, 1.93, 2.41], [9.68, 2.66, 10.82], [9.23, 3.35, 3.08]], "N": [[4.28, 5.25, 6.5], [10.34, 4.74, 4.22], [0.87, 10.98, 2.05], [3.7, 0.03, 10.82], [4.41, 2.59, 6.41], [3.68, 10.29, 3.21], [8.77, 0.17, 4.0], [10.7, 9.27, 4.06], [10.39, 7.7, 8.91], [2.15, 2.26, 0.65], [5.04, 9.04, 0.73], [4.13, 10.86, 6.41], [2.8, 5.41, 1.29], [7.04, 0.99, 7.06], [8.1, 2.38, 1.53], [0.18, 3.09, 9.65], [0.46, 9.19, 10.76], [10.36, 1.86, 6.65], [7.97, 3.17, 5.07], [8.82, 9.39, 1.79], [1.46, 3.68, 7.02], [4.99, 7.99, 6.91], [1.48, 0.25, 5.28], [5.18, 4.33, 3.52], [6.93, 9.7, 5.39], [10.6, 2.02, 3.88], [3.23, 4.15, 9.88], [0.82, 11.1, 8.61], [9.48, 0.5, 10.68], [2.08, 2.91, 3.87]], "O": [[10.8, 3.33, 1.41], [8.27, 9.98, 8.63], [5.56, 3.92, 0.33], [1.86, 6.0, 4.87], [6.75, 5.74, 5.33], [6.88, 10.86, 0.25], [1.95, 6.52, 7.95], [10.28, 9.86, 6.86], [5.72, 1.91, 4.08], [6.55, 10.87, 2.77], [4.31, 7.05, 3.84], [8.98, 4.72, 10.52], [5.68, 10.33, 8.88], [0.6, 5.89, 10.33], [10.68, 6.46, 6.35], [3.27, 7.5, 10.63], [10.33, 7.01, 1.57], [5.66, 5.87, 9.3], [7.69, 7.51, 7.42], [5.6, 6.54, 1.35], [7.94, 7.45, 10.78], [5.77, 1.9, 9.55], [1.5, 8.15, 2.6], [8.34, 2.4, 9.2], [9.31, 4.49, 7.29], [2.43, 8.73, 5.54], [8.94, 7.32, 4.86], [7.69, 4.83, 2.72], [3.12, 1.81, 8.63], [6.72, 4.1, 7.46], [4.84, 1.8, 1.46], [2.67, 9.09, 8.66], [6.85, 8.05, 3.1]], "Y": [[0.04, 6.92, 3.98], [0.09, 5.2, 8.17], [4.84, 9.04, 4.77], [1.51, 0.22, 10.89], [3.55, 1.34, 4.7], [3.5, 7.75, 1.84], [6.95, 4.08, 9.68], [3.08, 4.88, 3.45]], "Zr": [[8.85, 5.33, 5.51], [10.87, 9.12, 1.62], [4.35, 5.61, 10.95], [8.51, 9.14, 3.9], [6.97, 8.42, 1.07], [2.26, 10.27, 6.95]]}}, "density": {"method": "The volume that VASP's r²SCAN+rVV10 gave after the learned potential's quench.", "known_error": "It was 4% from the measured density (root mean square) in 45 oxide glasses and dense films.", "g_per_cm3": 8.51}, "thermal_conductivity": {"method": "Calculated by the harmonic theory of Allen and Feldman, in r²SCAN+rVV10 without spin, by our plane-wave PAW DFT code. That relaxed the cell's atoms again at its volume, to 0.003 eV/Å, and found its force constants by perturbation theory, at 500 eV and Γ. They were interpolated to 4×4×4 wavevectors, with the long-ranged forces of the Born charges. A mode's diffusivity sums its couplings to the others by the heat flux, and we gave that sum's delta function a Gaussian's standard deviation of 1 meV, which is four spacings of the lower half of the modes. The modes have Bose–Einstein statistics, and the structure is frozen at every temperature. Anharmonicity, the long free paths of sound waves, any electrons' heat and a film's interfaces are left out.", "known_error": "It usually reads low, and it failed its check on films. For about 55 bulk oxide glasses at room temperature, it gave a median 0.8 of the measured value, and 0.65 to 1.1 for eight in ten. About a quarter of those were measured as diffusivities, which we multiplied by our own heat capacities. For 19 oxide and nitride films the median was 0.8 too, but that range was 0.5 to 1.6, and it predicted the changes between one laboratory's films no better than assuming none. In–Zn and In–Ga–Zn oxides read 0.45 to 0.75, and no oxide of Hf or Zr could be checked. Other temperatures are nearly unchecked, and the cold values can be much lower still, as Si₃N₄'s was at 100 K.", "at_300_k_w_per_m_k": 0.819, "along_x_y_and_z_at_300_k_w_per_m_k": [0.815, 0.845, 0.796], "by_temperature_w_per_m_k": {"100 K": 0.421, "150 K": 0.569, "200 K": 0.68, "250 K": 0.761, "300 K": 0.819, "400 K": 0.891, "500 K": 0.93, "600 K": 0.954}}, "dielectric_response": {"method": "Perturbation theory in r²SCAN+rVV10 by our DFT code, on a shifted 2×2×2 mesh, with the ions' part from the harmonic modes at Γ. One soft mode can dominate that part in a cell.", "known_error": "These weren't themselves checked against measurements. In 356 oxide cells both constants were a median 2% above those of a method in VASP, whose static constant erred by about 25% against measured oxides. That one was 1.6 to 1.8 times too high for five of nine films with much La or Zr, and only 0.4 to 0.6 of the four highest measured constants, those of Nb₂O₅, SrTa₂O₆, LaLuO₃ and a bismuth borate.", "electronic_dielectric_constant": 5.91, "static_dielectric_constant": 28.0, "mean_born_charges_e": {"Hf": 4.83, "N": -3.35, "O": -2.75, "Y": 3.83, "Zr": 5.05}}, "notes_on_the_results": {"remarks": ["1 of the 6 melts showed Bragg peaks at first, and ended amorphous only when cooled again, faster."]}, "run_times": ["r²SCAN+rVV10 relaxation, perturbation theory with a field and Allen–Feldman sums in our DFT code (104 atoms): 909 s on 16 vCPUs (AMD EPYC)."]}